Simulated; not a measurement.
{"formula": "TlMn2SnO6", "space_group": "P1", "property": "effective masses", "method": {"name": "r²SCAN+U without spin–orbit coupling or phonons, as the bare bands' conductivity masses, averaged over each edge's carriers at 300 K", "program": "The DFT code and BoltzTraP2 26.3.1"}, "notes": ["A carrier's mass is the harmonic mean over directions.", "The distance to the next band is the least at one k-point, among the states within 0.1 eV of the edge.", "The moments are held in their order, which a real crystal may have lost at 300 K. Another order, even of nearly the same energy, can halve or double a heavy mass.", "These masses can depend strongly on the U, and with the same U two codes differed by a quarter in one of our tests. Real carriers in such a crystal may hop as small polarons, which are left out.", "The remaining notes are on the crystal's structure and ground state.", "In our tests on oxides, the gap in r²SCAN with a U missed measured ones by 0.5 eV on average, and was about as often too wide as too narrow.", "r²SCAN+U can choose the wrong magnetic order, or give one to a crystal that really has none."], "caution": "Some of these results are doubtful; see the notes after them.", "values": {"electron_mass_mₑ": 0.31, "electron_masses_by_direction_mₑ": {"at 15° from [1−10]": 0.3, "at 19° from the normal to the ab plane": 0.31, "at 12° from [110]": 0.33}, "electron_density_of_states_mass_mₑ": 0.3, "effective_density_of_conduction_states_at_300_K_per_cm3": 4.1e+18, "distance_to_the_next_conduction_band_of_its_spin_eV": 1.29, "hole_mass_mₑ": 6.1, "hole_masses_by_direction_mₑ": {"at 13° from [111]": 4.5, "at 19° from the normal to the ac plane": 5.5, "at 10° from [10−1]": 12}, "hole_density_of_states_mass_mₑ": 8.0, "effective_density_of_valence_states_at_300_K_per_cm3": 5.7e+20, "distance_to_the_next_valence_band_of_its_spin_eV": 0.09}, "structure": {"cell": {"a": 5.303, "b": 5.369, "c": 5.68, "alpha": 62.28, "beta": 89.56, "gamma": 61.58}, "sites": [["Tl", "1a", 0, 0, 0], ["Mn", "1a", 0.2147, 0.5669, 0.6394], ["Mn", "1a", 0.7309, 0.5382, 0.1887], ["Sn", "1a", 0.5181, 0.9628, 0.5539], ["O", "1a", 0.1356, 0.4289, 0.3923], ["O", "1a", 0.3303, 0.7243, 0.8408], ["O", "1a", 0.4187, 0.7498, 0.3776], ["O", "1a", 0.589, 0.0541, 0.8575], ["O", "1a", 0.7998, 0.0696, 0.3515], ["O", "1a", 0.9294, 0.4956, 0.8383]], "relaxed_in": "r²SCAN+U (U = 1.7 eV on Mn)", "starting_structure": "a calculated one from the Alexandria database"}, "ground_state": {"method": "r²SCAN+U", "program": "dft", "energy_above_hull_meV_per_atom": 95, "magnetic_order": "antiferromagnetic"}, "notes_on_the_results": {"notes": ["The gap of these bands, 0.28 eV, is well under HSE06's, 1.09, but HSE06 can overstate the gaps of such compounds, so either may be the nearer.", "The real crystal may be a metal, without these band edges.", "The magnetic cell is twice as large as the crystal's primitive cell. That folds the bands, so the next band can be the same one, brought from another wavevector."], "on_the_method": {"known_error": "We have no test on magnets or on bands as narrow as its holes', whose masses depend strongly on the functional and the U, and whose real carriers often hop as small polarons."}}, "run_times": {"this_property": ["r²SCAN+U single point with band energies, 5 runs (20 atoms, 450 k-points, spin-polarised): from 95 s (bands at 114 k-points) to 2.4 min (bands at 320 k-points) on 16 vCPUs (AMD EPYC), summing to 9.6 min.", "BoltzTraP2, band interpolation and Boltzmann transport (20 atoms, 8 bands, 593 irreducible k-points): 12 s on 4 vCPUs (AMD EPYC).", "Together these used 2.6 vCPU-hours."]}}